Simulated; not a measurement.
{"formula": "Cs6SCl2", "space_group": "Pnnm", "property": "plasma frequency and Fermi velocity", "method": {"name": "r²SCAN+rVV10", "program": "The DFT code and BoltzTraP2 26.3.1", "known_error": "In our tests on 28 metals, its plasma frequencies missed the measured ones by 13% in the median and were mostly too high, most of all in the magnets Fe and FeSn, at 1.7 and 2.6 times the measured."}, "notes": ["BoltzTraP2 interpolated the bands from 1771 irreducible k-points. The sums over the Fermi surface are at 300 K, without spin–orbit coupling. The plasma frequency is Drude's, unscreened. All electrons are taken to have one mean free path λ, which isn't calculated. Correlations that make electrons heavier are left out."], "caution": "Some of these results are doubtful; see the notes after them.", "values": {"plasma_frequency_eV": 0.7, "rms_fermi_velocity_1e5_m_per_s": 2.91, "resistivity_times_mean_free_path_1e-16_ohm_m2": 323, "lowest_plasma_frequency_eV": 0.29, "highest_plasma_frequency_eV": 0.92, "resistivity_times_mean_free_path_along_best_axis_1e-16_ohm_m2": 202, "resistivity_times_mean_free_path_along_worst_axis_1e-16_ohm_m2": null}, "structure": {"cell": {"a": 8.709, "b": 8.573, "c": 14.272}, "sites": [["Cs", "4g", 0.2018, 0.3335, 0], ["Cs", "8h", 0.2255, 0.8367, 0.1651], ["S", "2a", 0, 0, 0], ["Cl", "4f", 0, 0.5, 0.1847]], "relaxed_in": "r²SCAN+rVV10", "starting_structure": "a calculated one from the Alexandria database"}, "ground_state": {"method": "r²SCAN+rVV10", "program": "dft", "energy_above_hull_meV_per_atom": 83, "magnetic_order": "none"}, "notes_on_the_results": {"notes": ["The plasma frequency is 0.92 eV along b, 0.73 along c and 0.29 along a, with a root mean square of 0.70. On their own k-mesh, these sums have 0.13 states per eV and atom at the Fermi level.", "The resistivity times λ is 202 × 10⁻¹⁶ Ω m² along b, 286 along c and 1200 along a, with a harmonic mean of 323. A product of over 999 isn't given as a value, since it is only rough, and the k-mesh's noise can make it far too low.", "In this method it has few carriers, whose number rests on a slight overlap of the bands, so these figures are only rough.", "The remaining notes are on the crystal's structure and ground state.", "The ground state's bands, in r²SCAN+rVV10, touch or overlap only slightly, and that functional can close a real gap."]}, "run_times": {"this_property": ["r²SCAN+rVV10 single point with band energies, 11 runs (18 atoms, 48 k-points): from 16 s (bands at 24 k-points) to 7.1 min (bands at 1,771 k-points) on 16 vCPUs (Intel Xeon), summing to 22 min.", "BoltzTraP2, band interpolation and Boltzmann transport, 6 runs (18 atoms): from 2 s (6 bands, 50 irreducible k-points) to 25 s (6 bands, 1,771 irreducible k-points) on 4 vCPUs (AMD EPYC), summing to 42 s.", "Together these used 5.9 vCPU-hours."]}}